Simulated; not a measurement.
{"material": "Rh₃Se₈ on 4H-SiC(0001)", "family": "contacts to silicon carbide", "design": {"semiconductor": "4H-SiC", "face": "(0001)", "contact": "Rh3Se8"}, "name": "Rh₃Se₈ on 4H-SiC(0001)", "semiconductor": "4H-SiC", "semiconductor_face": "(0001)", "contact": "Rh3Se8", "contact_structure": "relaxed from COD 9008145", "contact_space_group": "R-3", "spin": "none, so any magnetic order is left out", "terminating_element": null, "segregated_element": null, "method": "Periodic cells of alternating semiconductor and contact, each with two interfaces and its own orientation of the contact, which takes the strain. The learned potential PET-MAD chose each cell's endings and arrangement. Our DFT code then relaxed all but the semiconductor's middle in r²SCAN (PAW, 480 eV). A barrier joins r²SCAN's Fermi level to the bulk's HSE06 band edges through the electrostatic potential in that middle, with spin–orbit coupling in the valence edge. It is the named face's, and the interface energy is the mean of that face's and the opposite one's. The interface energy is against the bulk semiconductor and the strained contact, whose strain energy is the learned potential's, at the chemical potentials given, which are in the middle of any range that is left free, and against the pure element for any added atoms. That with no reservoir has each cell at the potentials that favour it least, of those that the two crystals allow. A relaxation has settled once its forces are under 0.12 eV/Å and the next step promises under 0.03 eV, or once they are under 0.35 eV/Å and two steps have gained under 0.03 eV.", "check_against_measurements": {"summary": "This method failed its comparison with measurements on such contacts. Against 8 published barriers of cleanly laid or reacted contacts on bare 6H-SiC, it was 0.39 eV off (root mean square), and 0.18 eV too high on average. Seven more, on oxygen-covered 3C-SiC, were 0.71 eV too low. Over all 15, the difference between two contacts was 0.51 eV off, which is worse than the 0.41 eV of predicting none, and had the right sign in only 12 of 23 pairs that differ by 0.2 eV or more. Most compounds, and interface energies, are unchecked. The calculated gaps are 0.11 to 0.14 eV under the measured ones in Hara's thesis (Kyoto University). So these values are this method's, and aren't known to be a real contact's.", "properties": {}}, "notes": ["on this polar face the barrier is rough, as the potential's slope in the semiconductor's middle is followed in a straight line to the face", "every interface is clean and at 0 K; the search lets the outer 3 to 4 Å of each crystal mix, which for a reactive metal can take up most or all of the contact, as that may be only 11 Å thick", "the search is short and can miss the lowest arrangement, and the barriers have no image lowering or band bending", "the k-mesh is shifted to leave out the zone's centre, so states at a band's very edge aren't sampled; a negative barrier means that the Fermi level lies in the band, and its size is rough", "VASP supplied the band edges' small steps from the k-mesh to the true extrema, and the spin–orbit shift", "the search could add or remove outer atoms, so the element that meets the contact needn't be the one that usually ends this face"], "electron_barrier_eV": 0.74, "hole_barrier_eV": 2.4, "hse06_band_gap_eV": 3.14, "interface_energy_J_per_m2": 1.32, "interface_energy_with_no_reservoir_J_per_m2": 1.85, "values_are": "means over the cells", "cells_without_a_result": 0, "barrier_standard_error_eV": 0.21, "barrier_standard_error_is": "from these cells' scatter", "chemical_potentials_against_the_elements_eV": {"Si": -0.36, "C": -0.36, "Rh": -0.84, "Se": -0.31}, "cells": [{"contact_face": "(02-21)", "contact_strains_percent": [-3.5, -5.0], "area_angstrom2": 57.4, "formula": "C63Rh11Se28Si70", "electron_barrier_eV": 0.67, "hole_barrier_eV": 2.46, "interface_energy_J_per_m2": 1.25, "rough_electron_barrier_at_the_opposite_face_eV": 1.8, "k_mesh": [4, 4, 1], "largest_force_eV_per_angstrom": 0.102, "relaxation_settled": true, "thickest_mixed_layer_angstrom": 0.0, "contact_atoms": 39, "contact_atoms_over_3.6_angstrom_from_the_semiconductors": 26, "structure_from_the_learned_potential": {"lattice_angstrom": [[-1.538, -7.991, 0.0], [6.152, -5.327, 0.0], [-0.812, 3.877, 38.706]], "species": ["Se", "Se", "Se", "Se", "Se", "Se", "Se", "Rh", "Rh", "Rh", "Se", "Si", "Si", "Si", "Si", "Si", "Si", "Si", "C", "C", "C", "C", "C", "C", "C", "Si", "Si", "Si", "Si", "Si", "Si", "Si", "C", "C", "C", "C", "C", "C", "C", "Si", "Si", "Si", "Si", "Si", "Si", "Si", "C", "C", "C", "C", "C", "C", "C", "Si", "Si", "Si", "Si", "Si", "Si", "Si", "C", "C", "C", "C", "C", "C", "C", "Si", "Si", "Si", "Si", "Si", "Si", "Si", "C", "C", "C", "C", "C", "C", "C", "Si", "Si", "Si", "Si", "Si", "Si", "Si", "C", "C", "C", "C", "C", "C", "C", "Si", "Si", "Si", "Si", "Si", "Si", "Si", "C", "C", "C", "C", "C", "C", "C", "Si", "Si", "Si", "Si", "Si", "Si", "Si", "C", "C", "C", "C", "C", "C", "C", "Si", "Si", "Si", "Si", "Si", "Si", "Si", "C", "C", "C", "C", "C", "C", "C", "Si", "Si", "Si", "Si", "Si", "Si", "Si", "Se", "Rh", "Se", "Se", "Se", "Se", "Rh", "Se", "Se", "Se", "Se", "Se", "Se", "Se", "Rh", "Rh", "Rh", "Se", "Se", "Se", "Se", "Se", "Se", "Se", "Se", "Rh", "Rh", "Rh"], "cartesian_positions_angstrom": [[3.761, -8.142, -16.891], [0.962, -9.632, -16.149], [3.79, -4.867, -16.092], [0.291, -4.344, -16.112], [1.108, -6.422, -15.475], [0.299, -1.239, -15.281], [3.707, -11.199, -15.133], [0.083, -3.405, -13.76], [-0.508, -7.213, -13.735], [1.906, -10.009, -13.684], [3.141, -6.958, -13.367], [1.241, -8.155, -12.468], [-0.464, -5.275, -12.404], [1.848, -3.067, -12.373], [5.062, -7.583, -12.203], [3.31, -10.818, -12.15], [3.294, -4.976, -12.123], [5.795, -5.317, -12.116], [1.504, -8.004, -10.538], [-0.032, -5.33, -10.483], [1.567, -2.696, -10.461], [4.642, -7.963, -10.4], [3.092, -5.337, -10.305], [3.069, -10.666, -10.304], [4.598, -13.298, -10.279], [1.506, -6.228, -9.857], [3.067, -8.858, -9.84], [-0.0, -8.902, -9.814], [0.018, -3.569, -9.811], [4.624, -11.528, -9.707], [3.072, -3.548, -9.7], [4.616, -6.216, -9.676], [1.522, -6.229, -7.929], [3.07, -8.862, -7.919], [0.009, -8.892, -7.906], [0.007, -3.557, -7.907], [4.619, -11.534, -7.838], [3.072, -3.555, -7.835], [4.614, -6.221, -7.819], [4.612, -9.751, -7.254], [1.529, -4.456, -7.252], [0.004, -7.113, -7.25], [3.06, -7.103, -7.248], [1.543, -9.761, -7.246], [0.013, -1.787, -7.243], [4.618, -4.437, -7.212], [1.533, -4.448, -5.355], [0.008, -1.78, -5.35], [4.615, -4.438, -5.332], [1.542, -9.764, -5.352], [0.003, -7.108, -5.354], [4.611, -9.758, -5.357], [3.069, -7.103, -5.353], [3.072, -3.552, -4.725], [0.004, -8.88, -4.723], [4.617, -11.539, -4.726], [3.075, -8.876, -4.723], [1.536, -6.219, -4.722], [0.0, -3.554, -4.724], [4.614, -6.219, -4.725], [3.076, -3.552, -2.836], [0.0, -8.879, -2.836], [4.614, -11.543, -2.836], [3.076, -8.879, -2.836], [1.538, -6.215, -2.836], [0.0, -3.552, -2.836], [4.614, -6.215, -2.836], [3.076, -10.655, -2.205], [1.538, -7.991, -2.205], [0.0, -5.327, -2.205], [4.614, -7.991, -2.205], [3.076, -5.327, -2.205], [1.538, -2.664, -2.205], [0.0, 0.0, -2.205], [3.076, -10.655, -0.312], [1.538, -7.991, -0.312], [0.0, -5.327, -0.312], [4.614, -7.991, -0.312], [3.076, -5.327, -0.312], [1.538, -2.664, -0.312], [0.0, 0.0, -0.312], [3.076, -3.552, 0.312], [0.0, -8.879, 0.312], [4.614, -11.543, 0.312], [3.076, -8.879, 0.312], [1.538, -6.215, 0.312], [0.0, -3.552, 0.312], [4.614, -6.215, 0.312], [3.076, -3.552, 2.199], [0.0, -8.879, 2.199], [4.614, -11.543, 2.199], [3.076, -8.879, 2.199], [1.538, -6.215, 2.199], [0.0, -3.552, 2.199], [4.614, -6.215, 2.199], [1.538, -4.44, 2.83], [0.0, -1.776, 2.83], [4.614, -4.44, 2.83], [1.538, -9.767, 2.83], [0.0, -7.103, 2.83], [4.614, -9.767, 2.83], [3.076, -7.103, 2.83], [1.545, -4.439, 4.73], [0.003, -1.774, 4.725], [4.612, -4.436, 4.728], [1.536, -9.764, 4.735], [-0.005, -7.103, 4.733], [4.613, -9.765, 4.735], [3.077, -7.105, 4.728], [3.081, -3.545, 5.353], [-0.004, -8.878, 5.354], [4.607, -11.542, 5.35], [3.072, -8.88, 5.351], [1.537, -6.219, 5.337], [0.008, -3.549, 5.336], [4.616, -6.214, 5.331], [4.616, -6.215, 7.22], [1.535, -6.218, 7.228], [0.016, -3.548, 7.23], [4.604, -11.542, 7.259], [3.069, -8.875, 7.263], [3.092, -3.543, 7.265], [-0.012, -8.878, 7.267], [4.626, -7.987, 7.825], [-0.0, -5.326, 7.833], [3.079, -5.336, 7.835], [1.522, -7.981, 7.875], [6.13, -5.329, 7.877], [1.552, -2.667, 7.878], [3.087, -10.641, 7.909], [4.635, -7.988, 9.712], [3.078, -5.339, 9.706], [-0.012, -5.316, 9.713], [1.493, -7.962, 9.802], [1.571, -2.683, 9.809], [6.11, -5.336, 9.814], [3.107, -10.616, 9.897], [0.001, -3.561, 10.325], [3.075, -8.777, 10.366], [4.546, -6.249, 10.408], [1.522, -6.144, 10.386], [-0.033, -8.899, 10.405], [4.677, -11.553, 10.416], [3.123, -3.604, 10.432], [3.319, -7.475, 12.403], [1.588, -5.694, 12.616], [3.524, -4.086, 12.597], [0.222, -3.662, 12.629], [-0.419, -8.946, 12.68], [-0.713, -6.542, 12.697], [4.454, -8.685, 14.258], [2.412, -9.334, 15.408], [4.797, -6.626, 15.487], [3.113, -11.506, 16.022], [1.244, -3.012, 16.222], [-0.424, -4.684, 15.806], [2.544, -6.184, 16.217], [-0.194, -7.796, 16.798], [2.891, -4.204, 17.635], [2.114, -8.189, 17.627], [-0.175, -1.532, 17.647], [4.466, -8.702, 18.229], [1.724, -10.196, 18.998], [4.474, -5.469, 19.002], [0.975, -4.955, 19.004], [1.775, -7.02, 19.789], [4.412, -11.785, 19.798], [1.047, -1.751, 19.813], [4.409, -8.55, 20.655], [-0.146, -7.739, 21.17], [0.623, -3.766, 21.145], [2.908, -10.407, 21.214]]}, "structure_relaxed_in_r2scan": {"lattice_angstrom": [[-1.538, -7.991, 0.0], [6.152, -5.327, 0.0], [-0.796, 3.856, 38.74]], "species": ["Se", "Se", "Se", "Se", "Se", "Se", "Se", "Rh", "Rh", "Rh", "Se", "Si", "Si", "Si", "Si", "Si", "Si", "Si", "C", "C", "C", "C", "C", "C", "C", "Si", "Si", "Si", "Si", "Si", "Si", "Si", "C", "C", "C", "C", "C", "C", "C", "Si", "Si", "Si", "Si", "Si", "Si", "Si", "C", "C", "C", "C", "C", "C", "C", "Si", "Si", "Si", "Si", "Si", "Si", "Si", "C", "C", "C", "C", "C", "C", "C", "Si", "Si", "Si", "Si", "Si", "Si", "Si", "C", "C", "C", "C", "C", "C", "C", "Si", "Si", "Si", "Si", "Si", "Si", "Si", "C", "C", "C", "C", "C", "C", "C", "Si", "Si", "Si", "Si", "Si", "Si", "Si", "C", "C", "C", "C", "C", "C", "C", "Si", "Si", "Si", "Si", "Si", "Si", "Si", "C", "C", "C", "C", "C", "C", "C", "Si", "Si", "Si", "Si", "Si", "Si", "Si", "C", "C", "C", "C", "C", "C", "C", "Si", "Si", "Si", "Si", "Si", "Si", "Si", "Se", "Rh", "Se", "Se", "Se", "Se", "Rh", "Se", "Se", "Se", "Se", "Se", "Se", "Se", "Rh", "Rh", "Rh", "Se", "Se", "Se", "Se", "Se", "Se", "Se", "Se", "Rh", "Rh", "Rh"], "cartesian_positions_angstrom": [[3.768, -8.139, -16.904], [0.942, -9.628, -16.145], [3.779, -4.83, -16.101], [0.306, -4.345, -16.107], [1.117, -6.428, -15.483], [0.284, -1.219, -15.309], [3.726, -11.205, -15.111], [0.073, -3.411, -13.729], [-0.521, -7.2, -13.74], [1.899, -10.037, -13.688], [3.131, -6.975, -13.371], [1.212, -8.17, -12.483], [-0.426, -5.283, -12.391], [1.833, -3.043, -12.359], [5.053, -7.595, -12.202], [3.344, -10.738, -12.152], [3.305, -4.97, -12.133], [5.806, -5.324, -12.125], [1.502, -8.009, -10.532], [-0.033, -5.332, -10.461], [1.567, -2.7, -10.442], [4.641, -7.965, -10.39], [3.095, -5.335, -10.309], [3.079, -10.673, -10.303], [4.592, -13.301, -10.279], [1.509, -6.231, -9.864], [3.064, -8.859, -9.842], [0.001, -8.898, -9.813], [0.016, -3.572, -9.804], [4.629, -11.534, -9.704], [3.075, -3.55, -9.703], [4.617, -6.218, -9.68], [1.527, -6.227, -7.921], [3.07, -8.866, -7.911], [0.007, -8.889, -7.895], [0.006, -3.557, -7.893], [4.62, -11.536, -7.83], [3.074, -3.554, -7.832], [4.613, -6.221, -7.816], [4.611, -9.753, -7.258], [1.531, -4.456, -7.257], [0.007, -7.111, -7.255], [3.061, -7.105, -7.254], [1.542, -9.76, -7.252], [0.012, -1.785, -7.248], [4.618, -4.439, -7.221], [1.534, -4.448, -5.35], [0.008, -1.78, -5.346], [4.615, -4.439, -5.331], [1.541, -9.765, -5.348], [0.004, -7.108, -5.349], [4.611, -9.758, -5.351], [3.069, -7.105, -5.348], [3.074, -3.553, -4.732], [0.004, -8.88, -4.73], [4.617, -11.54, -4.733], [3.075, -8.877, -4.73], [1.536, -6.219, -4.729], [0.001, -3.554, -4.732], [4.614, -6.22, -4.733], [3.076, -3.552, -2.836], [0.0, -8.879, -2.836], [4.614, -11.543, -2.836], [3.076, -8.879, -2.836], [1.538, -6.215, -2.836], [0.0, -3.552, -2.836], [4.614, -6.215, -2.836], [3.076, -10.655, -2.205], [1.538, -7.991, -2.205], [0.0, -5.327, -2.205], [4.614, -7.991, -2.205], [3.076, -5.327, -2.205], [1.538, -2.664, -2.205], [0.0, 0.0, -2.205], [3.076, -10.655, -0.312], [1.538, -7.991, -0.312], [0.0, -5.327, -0.312], [4.614, -7.991, -0.312], [3.076, -5.327, -0.312], [1.538, -2.664, -0.312], [0.0, 0.0, -0.312], [3.076, -3.552, 0.312], [0.0, -8.879, 0.312], [4.614, -11.543, 0.312], [3.076, -8.879, 0.312], [1.538, -6.215, 0.312], [0.0, -3.552, 0.312], [4.614, -6.215, 0.312], [3.076, -3.552, 2.199], [0.0, -8.879, 2.199], [4.614, -11.543, 2.199], [3.076, -8.879, 2.199], [1.538, -6.215, 2.199], [0.0, -3.552, 2.199], [4.614, -6.215, 2.199], [1.538, -4.44, 2.83], [0.0, -1.776, 2.83], [4.614, -4.44, 2.83], [1.538, -9.767, 2.83], [0.0, -7.103, 2.83], [4.614, -9.767, 2.83], [3.076, -7.103, 2.83], [1.545, -4.438, 4.728], [0.003, -1.774, 4.721], [4.612, -4.437, 4.724], [1.536, -9.762, 4.732], [-0.005, -7.101, 4.729], [4.613, -9.764, 4.732], [3.076, -7.106, 4.726], [3.082, -3.544, 5.354], [-0.004, -8.876, 5.354], [4.606, -11.541, 5.351], [3.072, -8.879, 5.357], [1.537, -6.217, 5.34], [0.008, -3.548, 5.339], [4.616, -6.215, 5.334], [4.616, -6.216, 7.214], [1.534, -6.216, 7.222], [0.014, -3.546, 7.222], [4.604, -11.54, 7.248], [3.07, -8.872, 7.261], [3.092, -3.542, 7.255], [-0.01, -8.876, 7.254], [4.629, -7.985, 7.841], [-0.001, -5.323, 7.839], [3.079, -5.336, 7.841], [1.52, -7.978, 7.883], [6.13, -5.327, 7.878], [1.552, -2.666, 7.88], [3.088, -10.638, 7.914], [4.637, -7.982, 9.722], [3.076, -5.34, 9.698], [-0.008, -5.315, 9.709], [1.494, -7.961, 9.797], [1.565, -2.682, 9.795], [6.112, -5.334, 9.79], [3.105, -10.618, 9.891], [-0.0, -3.562, 10.331], [3.071, -8.778, 10.378], [4.549, -6.234, 10.424], [1.526, -6.143, 10.404], [-0.04, -8.897, 10.402], [4.676, -11.559, 10.408], [3.114, -3.608, 10.432], [3.307, -7.451, 12.402], [1.597, -5.696, 12.623], [3.515, -4.096, 12.594], [0.186, -3.683, 12.637], [-0.487, -8.978, 12.654], [-0.717, -6.521, 12.698], [4.449, -8.678, 14.259], [2.408, -9.323, 15.434], [4.818, -6.639, 15.515], [3.095, -11.514, 16.01], [1.237, -3.031, 16.229], [-0.418, -4.71, 15.772], [2.556, -6.204, 16.248], [-0.183, -7.794, 16.83], [2.909, -4.211, 17.646], [2.132, -8.196, 17.656], [-0.17, -1.542, 17.656], [4.47, -8.708, 18.265], [1.718, -10.196, 19.014], [4.473, -5.466, 19.024], [0.962, -4.964, 18.994], [1.78, -7.022, 19.797], [4.419, -11.783, 19.84], [1.049, -1.77, 19.824], [4.422, -8.548, 20.693], [-0.149, -7.746, 21.191], [0.644, -3.796, 21.168], [2.901, -10.407, 21.239]]}}, {"contact_face": "(0001)", "contact_strains_percent": [-5.0, -5.0], "area_angstrom2": 57.4, "formula": "C56Rh12Se26Si63", "electron_barrier_eV": 0.41, "hole_barrier_eV": 2.72, "interface_energy_J_per_m2": 1.33, "rough_electron_barrier_at_the_opposite_face_eV": 1.94, "k_mesh": [4, 4, 1], "largest_force_eV_per_angstrom": 0.056, "relaxation_settled": true, "thickest_mixed_layer_angstrom": 0.0, "contact_atoms": 38, "contact_atoms_over_3.6_angstrom_from_the_semiconductors": 26, "structure_from_the_learned_potential": {"lattice_angstrom": [[-1.538, 7.991, 0.0], [-6.152, -5.327, 0.0], [1.831, -1.293, 35.903]], "species": ["Se", "Se", "Se", "Se", "Se", "Se", "Se", "Rh", "Rh", "Rh", "Rh", "Si", "Si", "Si", "Si", "Si", "Si", "Si", "C", "C", "C", "C", "C", "C", "C", "Si", "Si", "Si", "Si", "Si", "Si", "Si", "C", "C", "C", "C", "C", "C", "C", "Si", "Si", "Si", "Si", "Si", "Si", "Si", "C", "C", "C", "C", "C", "C", "C", "Si", "Si", "Si", "Si", "Si", "Si", "Si", "C", "C", "C", "C", "C", "C", "C", "Si", "Si", "Si", "Si", "Si", "Si", "Si", "C", "C", "C", "C", "C", "C", "C", "Si", "Si", "Si", "Si", "Si", "Si", "Si", "C", "C", "C", "C", "C", "C", "C", "Si", "Si", "Si", "Si", "Si", "Si", "Si", "C", "C", "C", "C", "C", "C", "C", "Si", "Si", "Si", "Si", "Si", "Si", "Si", "C", "C", "C", "C", "C", "C", "C", "Si", "Si", "Si", "Si", "Si", "Si", "Si", "Se", "Se", "Rh", "Se", "Se", "Rh", "Se", "Se", "Se", "Se", "Se", "Se", "Se", "Rh", "Rh", "Rh", "Se", "Se", "Se", "Se", "Se", "Se", "Se", "Se", "Rh", "Rh", "Rh"], "cartesian_positions_angstrom": [[-4.092, -2.657, -14.212], [-6.852, -1.037, -13.506], [-1.388, -1.012, -13.356], [-5.526, 2.252, -13.397], [-2.951, 3.822, -12.901], [-0.551, 1.118, -12.79], [-4.122, 0.49, -12.738], [-6.005, -0.294, -11.184], [-6.163, 3.481, -11.183], [-3.078, 5.624, -11.141], [-1.708, 2.612, -11.063], [-5.66, 1.662, -9.862], [-4.827, 4.805, -9.849], [-1.606, 4.484, -9.765], [-6.376, -3.929, -9.767], [-4.338, -0.876, -9.702], [-3.183, 1.525, -9.678], [-1.686, -0.624, -9.664], [-6.111, 1.753, -7.955], [-4.627, 4.467, -7.945], [-1.548, 4.452, -7.894], [-6.169, -3.583, -7.9], [-4.609, -0.882, -7.825], [-3.064, 1.765, -7.804], [-1.555, -0.885, -7.8], [-6.144, 3.538, -7.316], [-6.157, -1.792, -7.291], [-3.094, 3.563, -7.284], [-1.519, 6.229, -7.283], [-3.08, -1.783, -7.209], [-4.611, 0.884, -7.208], [-1.538, 0.887, -7.186], [-1.534, 0.891, -5.311], [-3.082, 3.56, -5.369], [-6.156, -1.783, -5.373], [-1.527, 6.22, -5.369], [-3.078, -1.783, -5.325], [-4.616, 0.888, -5.324], [-6.148, 3.546, -5.386], [-6.143, -3.553, -4.729], [-1.538, 4.441, -4.74], [-4.621, -0.892, -4.724], [-6.152, 1.779, -4.727], [-1.534, -0.892, -4.722], [-3.077, 1.784, -4.721], [-4.618, 4.434, -4.728], [-6.152, -3.552, -2.836], [-1.538, 4.44, -2.836], [-4.614, -0.888, -2.836], [-6.152, 1.776, -2.836], [-1.538, -0.888, -2.836], [-3.076, 1.776, -2.836], [-4.614, 4.44, -2.836], [-4.614, -2.664, -2.205], [-6.152, 0.0, -2.205], [-3.076, 0.0, -2.205], [-4.614, 2.664, -2.205], [0.0, 0.0, -2.205], [-1.538, 2.664, -2.205], [-3.076, 5.327, -2.205], [-4.614, -2.664, -0.312], [-6.152, 0.0, -0.312], [-3.076, 0.0, -0.312], [-4.614, 2.664, -0.312], [0.0, 0.0, -0.312], [-1.538, 2.664, -0.312], [-3.076, 5.327, -0.312], [-6.152, -3.552, 0.312], [-1.538, 4.44, 0.312], [-4.614, -0.888, 0.312], [-6.152, 1.776, 0.312], [-1.538, -0.888, 0.312], [-3.076, 1.776, 0.312], [-4.614, 4.44, 0.312], [-6.152, -3.552, 2.199], [-1.538, 4.44, 2.199], [-4.614, -0.888, 2.199], [-6.152, 1.776, 2.199], [-1.538, -0.888, 2.199], [-3.076, 1.776, 2.199], [-4.614, 4.44, 2.199], [-1.538, 0.888, 2.83], [-3.076, 3.552, 2.83], [-6.152, -1.776, 2.83], [-1.538, 6.215, 2.83], [-3.076, -1.776, 2.83], [-4.614, 0.888, 2.83], [-6.152, 3.552, 2.83], [-1.527, 0.882, 4.726], [-3.077, 3.557, 4.737], [-6.159, -1.77, 4.739], [-1.543, 6.213, 4.726], [-3.085, -1.77, 4.733], [-4.609, 0.881, 4.725], [-6.147, 3.552, 4.732], [-6.145, -3.547, 5.344], [-1.544, 4.449, 5.365], [-4.623, -0.889, 5.364], [-6.15, 1.764, 5.324], [-1.543, -0.895, 5.345], [-3.065, 1.77, 5.324], [-4.616, 4.454, 5.352], [-3.057, 1.763, 7.201], [-6.141, 1.757, 7.206], [-6.145, -3.547, 7.245], [-1.541, -0.897, 7.252], [-4.622, 4.464, 7.264], [-4.632, -0.892, 7.285], [-1.548, 4.456, 7.288], [-4.595, 2.659, 7.77], [-7.669, 2.652, 7.802], [-1.541, 2.664, 7.849], [-3.081, -0.002, 7.858], [-6.158, 0.01, 7.913], [-3.09, 5.335, 7.922], [-4.629, -2.662, 7.919], [-4.574, 2.66, 9.598], [-7.645, 2.637, 9.67], [-1.553, 2.674, 9.738], [-3.085, -0.004, 9.754], [-6.158, 0.032, 9.901], [-4.665, -2.676, 9.93], [-3.11, 5.341, 9.946], [-6.07, 1.874, 10.331], [-6.258, -3.628, 10.356], [-1.513, -0.791, 10.368], [-3.095, 1.787, 10.364], [-4.67, 4.336, 10.407], [-1.545, 4.41, 10.473], [-4.604, -0.849, 10.502], [-1.035, 0.579, 12.315], [-5.309, 3.063, 12.374], [-3.141, 1.785, 12.632], [-1.92, 4.059, 12.733], [-4.312, -0.494, 12.77], [-6.311, -0.904, 14.527], [-1.202, 6.635, 15.011], [-2.342, 1.236, 15.248], [-4.871, -2.888, 15.343], [-1.813, 3.406, 16.05], [-4.226, 6.049, 15.787], [-5.505, 2.55, 15.762], [-5.328, -0.359, 16.793], [-3.006, 0.026, 17.39], [-6.835, 1.411, 17.522], [-6.062, -2.56, 17.536], [-0.7, 0.511, 17.946], [-5.606, 4.762, 18.811], [-3.501, 2.065, 18.75], [-2.236, 5.317, 18.826], [-3.439, -1.114, 19.572], [-5.625, 1.573, 19.647], [-6.897, -1.624, 19.639], [-0.719, 0.493, 20.41], [-6.088, 3.631, 20.938], [-2.294, 2.266, 20.881], [-3.025, 6.259, 20.98]]}, "structure_relaxed_in_r2scan": {"lattice_angstrom": [[-1.538, 7.991, 0.0], [-6.152, -5.327, 0.0], [1.821, -1.325, 35.875]], "species": ["Se", "Se", "Se", "Se", "Se", "Se", "Se", "Rh", "Rh", "Rh", "Rh", "Si", "Si", "Si", "Si", "Si", "Si", "Si", "C", "C", "C", "C", "C", "C", "C", "Si", "Si", "Si", "Si", "Si", "Si", "Si", "C", "C", "C", "C", "C", "C", "C", "Si", "Si", "Si", "Si", "Si", "Si", "Si", "C", "C", "C", "C", "C", "C", "C", "Si", "Si", "Si", "Si", "Si", "Si", "Si", "C", "C", "C", "C", "C", "C", "C", "Si", "Si", "Si", "Si", "Si", "Si", "Si", "C", "C", "C", "C", "C", "C", "C", "Si", "Si", "Si", "Si", "Si", "Si", "Si", "C", "C", "C", "C", "C", "C", "C", "Si", "Si", "Si", "Si", "Si", "Si", "Si", "C", "C", "C", "C", "C", "C", "C", "Si", "Si", "Si", "Si", "Si", "Si", "Si", "C", "C", "C", "C", "C", "C", "C", "Si", "Si", "Si", "Si", "Si", "Si", "Si", "Se", "Se", "Rh", "Se", "Se", "Rh", "Se", "Se", "Se", "Se", "Se", "Se", "Se", "Rh", "Rh", "Rh", "Se", "Se", "Se", "Se", "Se", "Se", "Se", "Se", "Rh", "Rh", "Rh"], "cartesian_positions_angstrom": [[-4.09, -2.631, -14.183], [-6.853, -0.983, -13.565], [-1.36, -0.978, -13.332], [-5.557, 2.239, -13.423], [-2.939, 3.845, -12.964], [-0.572, 1.196, -12.744], [-4.097, 0.515, -12.764], [-5.951, -0.215, -11.153], [-6.221, 3.488, -11.182], [-3.075, 5.491, -11.157], [-1.849, 2.722, -11.093], [-5.658, 1.708, -9.846], [-4.877, 4.786, -9.841], [-1.503, 4.545, -9.743], [-6.441, -3.888, -9.785], [-4.353, -0.913, -9.687], [-3.163, 1.507, -9.675], [-1.682, -0.669, -9.682], [-6.105, 1.764, -7.94], [-4.629, 4.469, -7.938], [-1.535, 4.454, -7.887], [-6.181, -3.577, -7.903], [-4.597, -0.884, -7.814], [-3.06, 1.749, -7.807], [-1.548, -0.882, -7.808], [-6.15, 3.546, -7.312], [-6.151, -1.792, -7.283], [-3.091, 3.558, -7.302], [-1.515, 6.233, -7.281], [-3.07, -1.786, -7.203], [-4.61, 0.886, -7.2], [-1.534, 0.884, -7.18], [-1.534, 0.888, -5.306], [-3.081, 3.559, -5.375], [-6.154, -1.783, -5.366], [-1.526, 6.221, -5.365], [-3.075, -1.782, -5.32], [-4.616, 0.89, -5.319], [-6.15, 3.55, -5.38], [-6.144, -3.552, -4.731], [-1.538, 4.441, -4.747], [-4.619, -0.893, -4.726], [-6.152, 1.782, -4.731], [-1.53, -0.893, -4.723], [-3.076, 1.785, -4.726], [-4.616, 4.433, -4.734], [-6.152, -3.552, -2.836], [-1.538, 4.44, -2.836], [-4.614, -0.888, -2.836], [-6.152, 1.776, -2.836], [-1.538, -0.888, -2.836], [-3.076, 1.776, -2.836], [-4.614, 4.44, -2.836], [-4.614, -2.664, -2.205], [-6.152, 0.0, -2.205], [-3.076, 0.0, -2.205], [-4.614, 2.664, -2.205], [0.0, 0.0, -2.205], [-1.538, 2.664, -2.205], [-3.076, 5.327, -2.205], [-4.614, -2.664, -0.312], [-6.152, 0.0, -0.312], [-3.076, 0.0, -0.312], [-4.614, 2.664, -0.312], [0.0, 0.0, -0.312], [-1.538, 2.664, -0.312], [-3.076, 5.327, -0.312], [-6.152, -3.552, 0.312], [-1.538, 4.44, 0.312], [-4.614, -0.888, 0.312], [-6.152, 1.776, 0.312], [-1.538, -0.888, 0.312], [-3.076, 1.776, 0.312], [-4.614, 4.44, 0.312], [-6.152, -3.552, 2.199], [-1.538, 4.44, 2.199], [-4.614, -0.888, 2.199], [-6.152, 1.776, 2.199], [-1.538, -0.888, 2.199], [-3.076, 1.776, 2.199], [-4.614, 4.44, 2.199], [-1.538, 0.888, 2.83], [-3.076, 3.552, 2.83], [-6.152, -1.776, 2.83], [-1.538, 6.215, 2.83], [-3.076, -1.776, 2.83], [-4.614, 0.888, 2.83], [-6.152, 3.552, 2.83], [-1.527, 0.883, 4.727], [-3.077, 3.557, 4.739], [-6.158, -1.772, 4.739], [-1.542, 6.213, 4.725], [-3.083, -1.769, 4.734], [-4.609, 0.881, 4.724], [-6.146, 3.552, 4.733], [-6.144, -3.548, 5.347], [-1.543, 4.449, 5.364], [-4.623, -0.889, 5.364], [-6.148, 1.764, 5.327], [-1.54, -0.894, 5.349], [-3.065, 1.769, 5.328], [-4.615, 4.455, 5.355], [-3.058, 1.764, 7.199], [-6.14, 1.76, 7.203], [-6.144, -3.548, 7.243], [-1.539, -0.895, 7.251], [-4.62, 4.463, 7.263], [-4.629, -0.892, 7.282], [-1.547, 4.455, 7.282], [-4.594, 2.658, 7.78], [-7.666, 2.652, 7.813], [-1.54, 2.664, 7.855], [-3.08, -0.001, 7.868], [-6.157, 0.013, 7.917], [-3.088, 5.336, 7.929], [-4.63, -2.663, 7.928], [-4.576, 2.663, 9.602], [-7.645, 2.64, 9.674], [-1.553, 2.675, 9.728], [-3.083, -0.001, 9.749], [-6.16, 0.036, 9.897], [-4.665, -2.669, 9.928], [-3.108, 5.339, 9.95], [-6.073, 1.876, 10.342], [-6.257, -3.622, 10.36], [-1.516, -0.787, 10.383], [-3.097, 1.791, 10.378], [-4.671, 4.336, 10.425], [-1.543, 4.401, 10.481], [-4.599, -0.842, 10.509], [-1.03, 0.602, 12.325], [-5.288, 3.066, 12.403], [-3.134, 1.792, 12.645], [-1.883, 4.038, 12.75], [-4.304, -0.476, 12.779], [-6.286, -0.89, 14.539], [-1.237, 6.696, 14.959], [-2.372, 1.293, 15.21], [-4.911, -2.849, 15.237], [-1.826, 3.436, 16.06], [-4.246, 6.046, 15.761], [-5.529, 2.518, 15.786], [-5.344, -0.356, 16.783], [-3.012, 0.037, 17.338], [-6.868, 1.386, 17.504], [-6.063, -2.572, 17.49], [-0.709, 0.5, 17.908], [-5.604, 4.739, 18.742], [-3.518, 2.064, 18.712], [-2.252, 5.28, 18.782], [-3.425, -1.13, 19.521], [-5.65, 1.568, 19.617], [-6.904, -1.663, 19.602], [-0.735, 0.482, 20.364], [-6.1, 3.654, 20.897], [-2.315, 2.242, 20.85], [-3.013, 6.247, 20.945]]}}, {"contact_face": "(0001)", "contact_strains_percent": [-5.0, -5.0], "area_angstrom2": 57.4, "formula": "C63Rh12Se27Si70", "electron_barrier_eV": 1.13, "hole_barrier_eV": 2.0, "interface_energy_J_per_m2": 1.4, "rough_electron_barrier_at_the_opposite_face_eV": 1.81, "k_mesh": [4, 4, 1], "largest_force_eV_per_angstrom": 0.106, "relaxation_settled": true, "thickest_mixed_layer_angstrom": 0.0, "contact_atoms": 39, "contact_atoms_over_3.6_angstrom_from_the_semiconductors": 26, "structure_from_the_learned_potential": {"lattice_angstrom": [[-1.538, -7.991, 0.0], [6.152, -5.327, 0.0], [1.149, -3.833, 38.299]], "species": ["Se", "Se", "Se", "Se", "Se", "Se", "Se", "Rh", "Rh", "Rh", "Si", "Si", "Si", "Si", "Si", "Si", "Si", "C", "C", "C", "C", "C", "C", "C", "Si", "Si", "Si", "Si", "Si", "Si", "Si", "C", "C", "C", "C", "C", "C", "C", "Si", "Si", "Si", "Si", "Si", "Si", "Si", "C", "C", "C", "C", "C", "C", "C", "Si", "Si", "Si", "Si", "Si", "Si", "Si", "C", "C", "C", "C", "C", "C", "C", "Si", "Si", "Si", "Si", "Si", "Si", "Si", "C", "C", "C", "C", "C", "C", "C", "Si", "Si", "Si", "Si", "Si", "Si", "Si", "C", "C", "C", "C", "C", "C", "C", "Si", "Si", "Si", "Si", "Si", "Si", "Si", "C", "C", "C", "C", "C", "C", "C", "Si", "Si", "Si", "Si", "Si", "Si", "Si", "C", "C", "C", "C", "C", "C", "C", "Si", "Si", "Si", "Si", "Si", "Si", "Si", "C", "C", "C", "C", "C", "C", "C", "Si", "Si", "Si", "Si", "Si", "Si", "Si", "Rh", "Se", "Se", "Se", "Rh", "Se", "Se", "Rh", "Se", "Se", "Se", "Se", "Se", "Se", "Se", "Rh", "Rh", "Rh", "Se", "Se", "Se", "Se", "Se", "Se", "Se", "Se", "Rh", "Rh", "Rh"], "cartesian_positions_angstrom": [[1.237, -9.323, -16.454], [2.444, -6.332, -15.815], [-0.241, -1.771, -15.734], [3.226, -11.784, -15.684], [1.522, -4.272, -15.164], [4.458, -8.857, -15.122], [-0.652, -6.73, -15.043], [-0.318, -8.816, -13.688], [3.189, -3.334, -13.649], [3.202, -7.309, -13.626], [1.311, -7.679, -12.404], [3.466, -5.318, -12.398], [1.338, -2.734, -12.305], [4.747, -8.352, -12.219], [3.387, -10.741, -12.214], [4.442, -13.122, -12.191], [-0.214, -5.361, -12.176], [1.509, -7.969, -10.487], [3.096, -5.327, -10.479], [1.518, -2.679, -10.409], [4.633, -8.02, -10.366], [3.091, -10.665, -10.355], [-1.534, -7.988, -10.331], [-0.026, -5.314, -10.304], [3.074, -3.565, -9.813], [1.549, -6.204, -9.812], [3.055, -8.872, -9.809], [0.004, -8.88, -9.8], [4.61, -6.226, -9.782], [0.002, -3.552, -9.707], [4.609, -11.546, -9.692], [3.071, -3.561, -7.902], [1.549, -6.216, -7.902], [3.063, -8.876, -7.899], [0.007, -8.881, -7.894], [4.607, -6.221, -7.883], [0.002, -3.548, -7.839], [4.61, -11.545, -7.827], [1.536, -9.775, -7.259], [3.073, -7.108, -7.252], [0.012, -7.106, -7.247], [1.543, -4.445, -7.244], [0.003, -1.768, -7.242], [4.604, -4.446, -7.24], [4.603, -9.76, -7.233], [1.54, -4.443, -5.349], [0.002, -1.77, -5.349], [4.609, -4.443, -5.346], [1.538, -9.771, -5.358], [0.007, -7.105, -5.351], [4.61, -9.763, -5.343], [3.075, -7.106, -5.354], [3.075, -3.553, -4.724], [0.003, -8.88, -4.726], [4.614, -11.545, -4.728], [3.072, -8.88, -4.724], [1.54, -6.217, -4.724], [0.001, -3.55, -4.726], [4.612, -6.217, -4.724], [3.076, -3.552, -2.836], [0.0, -8.879, -2.836], [4.614, -11.543, -2.836], [3.076, -8.879, -2.836], [1.538, -6.215, -2.836], [0.0, -3.552, -2.836], [4.614, -6.215, -2.836], [3.076, -10.655, -2.205], [1.538, -7.991, -2.205], [0.0, -5.327, -2.205], [4.614, -7.991, -2.205], [3.076, -5.327, -2.205], [1.538, -2.664, -2.205], [0.0, 0.0, -2.205], [3.076, -10.655, -0.312], [1.538, -7.991, -0.312], [0.0, -5.327, -0.312], [4.614, -7.991, -0.312], [3.076, -5.327, -0.312], [1.538, -2.664, -0.312], [0.0, 0.0, -0.312], [3.076, -3.552, 0.312], [0.0, -8.879, 0.312], [4.614, -11.543, 0.312], [3.076, -8.879, 0.312], [1.538, -6.215, 0.312], [0.0, -3.552, 0.312], [4.614, -6.215, 0.312], [3.076, -3.552, 2.199], [0.0, -8.879, 2.199], [4.614, -11.543, 2.199], [3.076, -8.879, 2.199], [1.538, -6.215, 2.199], [0.0, -3.552, 2.199], [4.614, -6.215, 2.199], [1.538, -4.44, 2.83], [0.0, -1.776, 2.83], [4.614, -4.44, 2.83], [1.538, -9.767, 2.83], [0.0, -7.103, 2.83], [4.614, -9.767, 2.83], [3.076, -7.103, 2.83], [1.537, -4.438, 4.729], [0.004, -1.775, 4.732], [4.611, -4.438, 4.731], [1.539, -9.764, 4.731], [-0.0, -7.105, 4.728], [4.617, -9.765, 4.73], [3.077, -7.101, 4.724], [3.07, -3.547, 5.348], [0.003, -8.878, 5.355], [4.613, -11.543, 5.342], [3.079, -8.874, 5.342], [1.538, -6.216, 5.34], [0.004, -3.55, 5.352], [4.615, -6.217, 5.341], [1.542, -6.217, 7.231], [4.609, -11.543, 7.234], [4.616, -6.225, 7.237], [3.082, -8.872, 7.238], [3.063, -3.543, 7.25], [0.002, -8.872, 7.264], [0.007, -3.552, 7.262], [3.072, -10.647, 7.845], [3.08, -5.33, 7.844], [0.004, -5.342, 7.859], [6.14, -5.323, 7.863], [4.618, -7.998, 7.868], [1.551, -7.982, 7.87], [1.531, -2.647, 7.897], [3.056, -10.631, 9.73], [3.103, -5.321, 9.727], [0.006, -5.362, 9.748], [6.119, -5.317, 9.766], [1.57, -7.965, 9.775], [4.623, -8.012, 9.809], [1.517, -2.624, 9.871], [3.086, -3.554, 10.342], [-0.005, -3.616, 10.379], [3.076, -8.889, 10.395], [4.577, -11.524, 10.399], [4.606, -6.232, 10.386], [1.583, -6.185, 10.438], [-0.002, -8.755, 10.407], [4.315, -11.344, 12.634], [3.068, -3.72, 12.622], [-0.02, -7.836, 12.58], [-0.064, -4.386, 12.679], [1.839, -5.89, 12.7], [3.023, -9.197, 12.742], [4.37, -6.316, 12.783], [4.912, -8.215, 14.262], [0.639, -1.689, 15.277], [1.389, -6.903, 15.301], [2.724, -10.543, 15.661], [4.465, -12.545, 15.748], [3.572, -7.208, 16.095], [2.292, -3.741, 16.008], [-0.669, -4.268, 16.785], [0.864, -2.519, 17.618], [3.201, -9.2, 17.617], [0.083, -6.513, 17.457], [0.866, -8.727, 18.047], [2.01, -5.723, 18.846], [2.847, -11.254, 18.956], [5.385, -6.505, 18.911], [1.215, -3.706, 19.752], [-1.102, -6.241, 19.653], [4.029, -8.219, 19.728], [0.861, -8.706, 20.492], [2.391, -6.905, 21.004], [0.088, -0.281, 21.06], [3.186, -2.939, 21.078]]}, "structure_relaxed_in_r2scan": {"lattice_angstrom": [[-1.538, -7.991, 0.0], [6.152, -5.327, 0.0], [1.152, -3.851, 38.303]], "species": ["Se", "Se", "Se", "Se", "Se", "Se", "Se", "Rh", "Rh", "Rh", "Si", "Si", "Si", "Si", "Si", "Si", "Si", "C", "C", "C", "C", "C", "C", "C", "Si", "Si", "Si", "Si", "Si", "Si", "Si", "C", "C", "C", "C", "C", "C", "C", "Si", "Si", "Si", "Si", "Si", "Si", "Si", "C", "C", "C", "C", "C", "C", "C", "Si", "Si", "Si", "Si", "Si", "Si", "Si", "C", "C", "C", "C", "C", "C", "C", "Si", "Si", "Si", "Si", "Si", "Si", "Si", "C", "C", "C", "C", "C", "C", "C", "Si", "Si", "Si", "Si", "Si", "Si", "Si", "C", "C", "C", "C", "C", "C", "C", "Si", "Si", "Si", "Si", "Si", "Si", "Si", "C", "C", "C", "C", "C", "C", "C", "Si", "Si", "Si", "Si", "Si", "Si", "Si", "C", "C", "C", "C", "C", "C", "C", "Si", "Si", "Si", "Si", "Si", "Si", "Si", "C", "C", "C", "C", "C", "C", "C", "Si", "Si", "Si", "Si", "Si", "Si", "Si", "Rh", "Se", "Se", "Se", "Rh", "Se", "Se", "Rh", "Se", "Se", "Se", "Se", "Se", "Se", "Se", "Rh", "Rh", "Rh", "Se", "Se", "Se", "Se", "Se", "Se", "Se", "Se", "Rh", "Rh", "Rh"], "cartesian_positions_angstrom": [[1.246, -9.324, -16.439], [2.445, -6.316, -15.86], [-0.298, -1.758, -15.739], [3.236, -11.789, -15.734], [1.503, -4.266, -15.18], [4.423, -8.888, -15.126], [-0.634, -6.779, -15.093], [-0.347, -8.822, -13.669], [3.217, -3.391, -13.65], [3.212, -7.287, -13.636], [1.331, -7.711, -12.41], [3.393, -5.336, -12.372], [1.456, -2.701, -12.298], [4.677, -8.376, -12.204], [3.411, -10.778, -12.211], [4.427, -13.145, -12.187], [-0.2, -5.287, -12.198], [1.513, -7.97, -10.486], [3.093, -5.326, -10.455], [1.529, -2.674, -10.404], [4.634, -8.012, -10.359], [3.103, -10.662, -10.348], [-1.54, -7.979, -10.328], [-0.027, -5.311, -10.312], [3.082, -3.562, -9.803], [1.543, -6.204, -9.81], [3.059, -8.87, -9.8], [0.002, -8.875, -9.799], [4.609, -6.222, -9.771], [0.005, -3.55, -9.713], [4.615, -11.538, -9.683], [3.076, -3.557, -7.892], [1.546, -6.214, -7.897], [3.064, -8.873, -7.892], [0.008, -8.879, -7.891], [4.609, -6.22, -7.875], [0.006, -3.545, -7.841], [4.614, -11.544, -7.821], [1.537, -9.771, -7.258], [3.072, -7.104, -7.251], [0.012, -7.106, -7.248], [1.545, -4.442, -7.248], [0.005, -1.767, -7.245], [4.606, -4.444, -7.24], [4.608, -9.758, -7.238], [1.54, -4.443, -5.348], [0.002, -1.769, -5.346], [4.61, -4.442, -5.343], [1.538, -9.77, -5.354], [0.007, -7.104, -5.348], [4.61, -9.761, -5.343], [3.075, -7.105, -5.35], [3.075, -3.553, -4.728], [0.003, -8.878, -4.729], [4.614, -11.543, -4.732], [3.073, -8.879, -4.728], [1.541, -6.216, -4.727], [0.001, -3.549, -4.731], [4.612, -6.216, -4.728], [3.076, -3.552, -2.836], [0.0, -8.879, -2.836], [4.614, -11.543, -2.836], [3.076, -8.879, -2.836], [1.538, -6.215, -2.836], [0.0, -3.552, -2.836], [4.614, -6.215, -2.836], [3.076, -10.655, -2.205], [1.538, -7.991, -2.205], [0.0, -5.327, -2.205], [4.614, -7.991, -2.205], [3.076, -5.327, -2.205], [1.538, -2.664, -2.205], [0.0, 0.0, -2.205], [3.076, -10.655, -0.312], [1.538, -7.991, -0.312], [0.0, -5.327, -0.312], [4.614, -7.991, -0.312], [3.076, -5.327, -0.312], [1.538, -2.664, -0.312], [0.0, 0.0, -0.312], [3.076, -3.552, 0.312], [0.0, -8.879, 0.312], [4.614, -11.543, 0.312], [3.076, -8.879, 0.312], [1.538, -6.215, 0.312], [0.0, -3.552, 0.312], [4.614, -6.215, 0.312], [3.076, -3.552, 2.199], [0.0, -8.879, 2.199], [4.614, -11.543, 2.199], [3.076, -8.879, 2.199], [1.538, -6.215, 2.199], [0.0, -3.552, 2.199], [4.614, -6.215, 2.199], [1.538, -4.44, 2.83], [0.0, -1.776, 2.83], [4.614, -4.44, 2.83], [1.538, -9.767, 2.83], [0.0, -7.103, 2.83], [4.614, -9.767, 2.83], [3.076, -7.103, 2.83], [1.536, -4.439, 4.727], [0.003, -1.776, 4.73], [4.609, -4.439, 4.731], [1.538, -9.765, 4.73], [-0.001, -7.106, 4.728], [4.617, -9.767, 4.73], [3.076, -7.103, 4.721], [3.068, -3.548, 5.351], [0.001, -8.879, 5.358], [4.612, -11.545, 5.348], [3.078, -8.876, 5.344], [1.538, -6.217, 5.344], [0.003, -3.55, 5.355], [4.614, -6.22, 5.344], [1.542, -6.217, 7.228], [4.609, -11.545, 7.235], [4.614, -6.227, 7.232], [3.079, -8.875, 7.231], [3.062, -3.545, 7.247], [0.001, -8.873, 7.262], [0.005, -3.553, 7.258], [3.071, -10.65, 7.853], [3.08, -5.331, 7.852], [0.004, -5.343, 7.867], [6.136, -5.326, 7.872], [4.614, -8.0, 7.872], [1.551, -7.983, 7.875], [1.53, -2.65, 7.905], [3.059, -10.638, 9.73], [3.098, -5.323, 9.729], [0.006, -5.357, 9.743], [6.118, -5.321, 9.769], [1.568, -7.963, 9.773], [4.618, -8.014, 9.804], [1.525, -2.628, 9.88], [3.096, -3.56, 10.352], [-0.007, -3.611, 10.376], [3.069, -8.893, 10.388], [4.584, -11.522, 10.426], [4.6, -6.236, 10.39], [1.574, -6.179, 10.46], [-0.001, -8.755, 10.413], [4.314, -11.313, 12.666], [3.155, -3.763, 12.642], [-0.026, -7.808, 12.58], [-0.068, -4.342, 12.672], [1.825, -5.871, 12.729], [2.982, -9.218, 12.74], [4.31, -6.358, 12.797], [4.881, -8.227, 14.268], [0.615, -1.658, 15.281], [1.396, -6.86, 15.284], [2.687, -10.495, 15.644], [4.486, -12.554, 15.714], [3.575, -7.172, 16.112], [2.338, -3.797, 16.066], [-0.668, -4.263, 16.754], [0.877, -2.515, 17.584], [3.195, -9.188, 17.592], [0.089, -6.512, 17.445], [0.867, -8.724, 18.052], [2.015, -5.739, 18.847], [2.862, -11.248, 18.915], [5.392, -6.503, 18.881], [1.229, -3.7, 19.73], [-1.093, -6.252, 19.644], [4.024, -8.218, 19.712], [0.872, -8.713, 20.492], [2.389, -6.911, 21.003], [0.098, -0.292, 21.038], [3.202, -2.96, 21.042]]}}], "notes_on_the_results": {"notes": ["the search could add or remove atoms at the chemical potentials given, as if from a reservoir, and the interface energy includes what that gained; had the two crystals been their only source, with pure elements left over, the same cells would give 1.85 J/m², or less if those elements reacted in turn"]}, "run_times": ["structure search with the learned potential PET-MAD, 4 runs (157 to 175 atoms): 509 to 1,091 s each on 16 vCPUs (AMD EPYC, Intel Xeon).", "r²SCAN relaxation in our DFT code, 3 runs (157 to 172 atoms): 104 to 480 s each on 16 vCPUs (AMD EPYC).", "r²SCAN single point in our DFT code (172 atoms): 501 s on 16 vCPUs (AMD EPYC).", "r²SCAN single point in our DFT code, 2 runs (157 to 172 atoms): 208 to 276 s each on 16 vCPUs (AMD EPYC)."]}